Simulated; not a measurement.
{"formula": "BaS2F10", "space_group": "C2/c", "property": "one free layer's structure and bands, and the energy to peel it off the crystal", "method": {"name": "r²SCAN+rVV10, with HSE06 for the gap that is marked so", "program": "dft", "known_error": "In our tests its exfoliation energies lay within the wide scatter of measurements for three crystals and 35% under the one measurement for a fourth, the gaps of 11 monolayers were on average a fifth narrower than tunnelling spectra give on a substrate (which itself narrows them), and the ionisation energies of three dichalcogenides were within 0.15 eV of the usual values on a substrate, so that with the narrow gaps their affinities came out 0.4 to 0.6 eV too large, while wide-gap BN's ionisation energy was 1.5 eV too small. Those tests were all without HSE06."}, "notes": ["X lies along the layer's a, and Y along its b.", "The layer's values leave out spin–orbit coupling.", "The shortest contact between the crystal's layers is F–F.", "The layer was relaxed with about 14 Å of vacuum between its images, keeping its symmetry, and wasn't tested for distortions or unstable vibrations. Its cell is converged to about 0.3% by its stress, with any steps made between relaxations in fixed cells.", "The space group and the ground state are the bulk crystal's, as are the sizes of the errors in the later notes, though their warnings about the method hold for the layer too.", "The remaining notes are on the crystal's structure and ground state.", "The gap of a halide in r²SCAN+rVV10 is typically 25 to 35% too narrow, by our tests."], "caution": "Some of these results are doubtful; see the notes after them.", "values": {"exfoliation_energy_meV_per_Å2": 12.8, "exfoliation_energy_meV_per_atom": 23, "layer_band_gap_eV": 5.33, "layer_gap_is_direct": null, "layer_least_direct_gap_eV": 5.34, "layer_least_direct_gap_at": "X", "layer_band_gap_hse06_eV": 6.56, "layer_ionisation_energy_eV": 7.97, "layer_electron_affinity_eV": 2.64, "layer_magnetic_order": "none", "layer_thickness_between_outermost_nuclei_Å": 6.43, "layer_strain_when_freed_percent": {"least": -0.4, "greatest": 1.7}, "layer_spacing_in_the_crystal_Å": 7.88, "shortest_contact_between_layers_Å": 2.82}, "structure": {"free_layer": {"layer_group_in_its_standard_setting": "p2/b11", "cell": {"a": 4.485, "b": 10.609, "gamma": 90.0}, "columns": ["element", "x", "y", "height_Å"], "atoms": [["Ba", 0.0969, 0.25, 0.0], ["Ba", 0.9031, 0.75, 0.0], ["S", 0.4535, 0.4694, -2.393], ["S", 0.5465, 0.9694, -2.393], ["S", 0.4535, 0.0306, 2.393], ["S", 0.5465, 0.5306, 2.393], ["F", 0.2928, 0.5788, -3.216], ["F", 0.7072, 0.0788, -3.216], ["F", 0.1658, 0.371, -2.699], ["F", 0.8342, 0.871, -2.699], ["F", 0.2819, 0.0817, -1.811], ["F", 0.7181, 0.5817, -1.811], ["F", 0.3922, 0.833, -1.096], ["F", 0.6078, 0.333, -1.096], ["F", 0.2764, 0.5075, -1.061], ["F", 0.7236, 0.0075, -1.061], ["F", 0.2764, 0.9925, 1.061], ["F", 0.7236, 0.4925, 1.061], ["F", 0.3922, 0.667, 1.096], ["F", 0.6078, 0.167, 1.096], ["F", 0.2819, 0.4183, 1.811], ["F", 0.7181, 0.9183, 1.811], ["F", 0.1658, 0.129, 2.699], ["F", 0.8342, 0.629, 2.699], ["F", 0.2928, 0.9213, 3.216], ["F", 0.7072, 0.4212, 3.216]], "relaxed_in": "r²SCAN+rVV10"}, "bulk_crystal": {"cell": {"a": 16.582, "b": 4.503, "c": 10.429, "beta": 108.05}, "sites": [["Ba", "4e", 0, 0.0813, 0.25], ["S", "8f", 0.1506, 0.4371, 0.5455], ["F", "8f", 0.064, 0.2698, 0.5421], ["F", "8f", 0.0707, 0.4088, 0.8663], ["F", "8f", 0.1154, 0.2915, 0.137], ["F", "8f", 0.1665, 0.1372, 0.4548], ["F", "8f", 0.1998, 0.2743, 0.6832]], "relaxed_in": "r²SCAN+rVV10", "starting_structure": "a guess, made by putting other elements into another crystal's structure, and relaxing or resizing it with learned potentials"}}, "ground_state": {"method": "r²SCAN+rVV10", "program": "dft", "energy_above_hull_meV_per_atom": 84, "magnetic_order": "none"}, "notes_on_the_results": {"notes": ["The layer's gap comes out indirect, with its valence top at X and its conduction bottom at a point 0.4 of the way from Γ to X, but by under 0.1 eV, too little for the method to settle.", "In HSE06, by the DFT code, at the same positions and without spin–orbit coupling, the layer's gap is 6.56 eV, direct or nearly so. The crystal's gap in HSE06 is 6.39 eV.", "The remaining notes are on the crystal's structure and ground state.", "The crystal's relaxation moved far from the starting structure."]}, "run_times": {"this_property": ["r²SCAN+rVV10 single point, 13 runs (26 atoms): from 9 s to 15 s (both of those: 60 k-points) on 16 vCPUs (AMD EPYC), summing to 2.5 min.", "r²SCAN+rVV10 relaxation in a fixed cell, 8 runs (26 atoms, 15 k-points, cell with vacuum): from 12 s (7 steps) to 22 s (8 steps) on 16 vCPUs (AMD EPYC), summing to 2.2 min.", "r²SCAN+rVV10 single point with band energies, 2 runs (26 atoms, 15 k-points, cell with vacuum): 18 s (bands at 22 k-points) and 24 s (bands at 41 k-points) on 16 vCPUs (AMD EPYC).", "HSE06 single point with band energies (26 atoms, 6 k-points, bands at 2 k-points, cell with vacuum): 27 s on 32 vCPUs (AMD EPYC).", "HSE06 single point with band energies (26 atoms, 16 k-points, bands at 2 k-points): 18 s on 16 vCPUs (AMD EPYC).", "Together these used 1.8 vCPU-hours."]}}